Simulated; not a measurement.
{"step": "CH4* → CH3* + H*", "covered_by": "CH3*, 10 in the cell, or 7.4 a nm²", "face": "Ru(10-15)", "about": "Part of a network of reactions for the thermal atomic layer deposition of Ru on itself. The slab was cut from the crystal at rev-vdW-DF2's lattice (a = 2.711, c = 4.276 Å), and is 7.2 Å thick, with its lowest 50% of atoms held. It has narrow (0001) terraces, between steps of both close-packed sorts. In rev-vdW-DF2's tests of this slab with Cl, CO and an adatom, a finer k-mesh than the energies' moved an energy of adsorption by up to 0.01 eV (0.6%), a wider cell (where the site was the same) by 0.01 eV (0.6%), and more held layers by 0.13 eV (7.0%), where the percentages are of those energies' mean size.", "method": "Plane-wave PAW DFT in our DFT code. rev-vdW-DF2 made the structures and vibrations, from starts that learned potentials proposed, and r²SCAN+rVV10, optB88-vdW and RPBE are single points on those structures. optB88-vdW is close kin to rev-vdW-DF2, so their agreement shows little. RPBE has no dispersion, so it binds large fragments too weakly, to the slab and to each other. A star marks what is adsorbed. Energies are electronic, with no zero-point energy unless they say so. PET-MAD ran with D3 dispersion. The slab is Ru80, with its lowest 40 atoms held, in a cell of 1.35 nm² by 25 Å, with a dipole correction. Its k-mesh is 2×2 shifted for structures and 3×3 for energies, which are extrapolated from a Gaussian smearing of 0.2 eV. Each energy had a search for lower electronic states. rev-vdW-DF2's also tested for a magnet, and the other methods have spin only where it found one. In a bond or a structure the slab's atoms are marked (s) and the layer's (l), and z is from the slab's highest atom under the layer alone. Atoms count as bonded within 1.22 times the sum of their covalent radii plus 0.1 Å, and hollows of different stacking aren't told apart. Wavenumbers are with the slab held still, so by the reduced mass the stretch of a bond to one of its atoms is too low, by up to about half where that atom is much the lighter. The layer is held still too, so the stretch of a heavy atom's bond to one of its light atoms can be several times too low. The layer's copies are spectators, and whatever the equation names is added to them. Every structure has that same count, which stay whole on the slab but are arranged anew, and its energy is taken against the layer alone, as its own search arranged it, which needn't be the lowest way. What is added can squeeze the spectators into the rest of a small cell, which can cost more than on a wide face at this coverage. Only a metal atom that is added, bare or in a complex, may bond to spectators, and not if one of its ligands is their like. Any other bond to one counts as another species, and so as another step. Whether such a layer would form, or last at a process's temperature, isn't tested here. Each reactant and product is at its lowest found, in a cell of its own with the whole layer.", "the_layer_alone_in_rev-vdW-DF2": {"copies_by_their_bonds": {"C to 2 Ru": 5, "C to 1 Ru": 2, "C to 3 Ru": 2, "C to 2 Ru; H to 1 Ru": 1}}, "search": "The learned potential PET-MAD began 18 scans and 40 guesses with the bonds half made, tried tops in 64 further arrangements of the spectators, and refined the lowest. DFT tried 3 of its lowest paths, and a lower one may exist. Moves between sites, of the spectators too, are taken to be faster than the step.", "known_errors": ["Against 15 barriers of small molecules on Ru, Rh, Ir and NiAl, derived from measurements (three are those of functionals that match molecular beams, one of them RPBE), the mean absolute error was 0.41 eV (46% of the mean size) in rev-vdW-DF2, 0.50 (55%) in r²SCAN+rVV10, 0.35 (39%) in optB88-vdW and 0.16 (18%) in RPBE. On average rev-vdW-DF2 put the 7 from the gas 0.56 eV (77%) too low, the 5 splittings on the surface 0.29 eV (31%) too low and the 3 recombinations 0.28 eV (22%) too high. In rev-vdW-DF2, 29 differences between them of over 0.2 eV (0.87 on average) were 58% off, and 86% had the right sign. So rev-vdW-DF2 missed our pass mark (0.2 eV and 25%, with differences under 50% off and 85% right in sign). RPBE met it. Trends between faces are barely tested. No measured case had a halogen, a precursor or a large ligand, or was on Mo or a silicide.", "That check is of clean faces. Among spectators only two values were checked, water's binding among O on Ru and CO's barrier to burning among O on Rh (with 0.44 of a layer, against the measured 0.5), and the mean absolute error was 0.18 eV (20% of the mean size) in rev-vdW-DF2, 0.33 (37%) in r²SCAN+rVV10, 0.18 (21%) in optB88-vdW and 0.27 (30%) in RPBE. These are too few for a pass.", "A lower arrangement may exist. A fragment that is no step's reactant has seldom had such a start.", "Of 161 random states and tops on covered faces, a search twice as long from another seed found one lower by over 0.1 eV for 29 (18%), by 1.12 eV at most, and only a higher one for 25. It found one for 1 of the 2 that had none.", "In 14 random cases with no spin in the narrower cells, VASP's r²SCAN+rVV10 gave the saddles' heights over their two ends within 0.008 eV of this program's on average (1.0% of their mean size), and 0.04 eV at worst."], "outcome": "The top is a saddle that was converged on DFT's forces, with a negative curvature along its mode. DFT relaxations from its two sides gave the structures before and after it. Those could stop at 0.05 eV/Å, so either may be a shelf and no true minimum.", "top_above_the_reactants_eV": {"covered": {"rev-vdW-DF2": 1.03, "r²SCAN+rVV10": 1.01, "optB88-vdW": 1.07, "RPBE": 1.54, "range": "0.53 eV, 46% of their mean size (0.06 eV without RPBE)"}, "clean": {"rev-vdW-DF2": 0.5, "r²SCAN+rVV10": 0.53, "optB88-vdW": 0.57, "RPBE": 0.66}}, "top_above_the_free_molecule_eV": {"covered": {"rev-vdW-DF2": 0.83, "r²SCAN+rVV10": 0.8, "optB88-vdW": 0.83, "RPBE": 1.66, "range": "0.86 eV, 83% of their mean size (0.03 eV without RPBE)", "signs": "agree"}, "clean": {"rev-vdW-DF2": 0.2, "r²SCAN+rVV10": 0.09, "optB88-vdW": 0.27, "RPBE": 0.75}}, "top_above_the_products_eV": {"covered": {"rev-vdW-DF2": 0.5, "r²SCAN+rVV10": 0.59, "optB88-vdW": 0.45, "RPBE": 0.37, "range": "0.22 eV, 46% of their mean size (0.14 eV without RPBE)"}, "clean": {"rev-vdW-DF2": 1.01, "r²SCAN+rVV10": 1.11, "optB88-vdW": 1.01, "RPBE": 1.02}}, "reaction_energy_eV": {"covered": {"rev-vdW-DF2": 0.53, "r²SCAN+rVV10": 0.42, "optB88-vdW": 0.63, "RPBE": 1.17, "range": "0.75 eV, 109% of their mean size (0.21 eV without RPBE)", "signs": "agree"}, "clean": {"rev-vdW-DF2": -0.51, "r²SCAN+rVV10": -0.58, "optB88-vdW": -0.44, "RPBE": -0.36}}, "rise_of_the_top_from_the_clean_face_eV": {"rev-vdW-DF2": 0.63, "r²SCAN+rVV10": 0.7, "optB88-vdW": 0.56, "RPBE": 0.92, "range": "0.36 eV, 51% of their mean size (0.14 eV without RPBE)", "signs": "agree"}, "rates": {"about": "By transition-state theory, at kT/h over the highest in free energy of the top and the two sides, with no tunnelling, diffusion or count of equivalent paths. Where two fragments meet, a constant is per site, and is to be multiplied by both coverages. The adsorbate's atoms vibrate harmonically on a rigid slab, with imaginary modes and those under 50 cm⁻¹ raised to that, which understates the entropy of what is loosely bound. They leave out the layer's own vibrations and the entropy of its arrangements.", "°C": [200, 300, 400], "forward": {"rev-vdW-DF2_zero_point_change_to_the_top_eV": -0.13, "rev-vdW-DF2_prefactor_over_the_top_at_300_°C_per_s": "5.8e+10", "log10_rate_constant_per_s": {"rev-vdW-DF2": [1.2, 2.9, 4.0], "r²SCAN+rVV10": [1.4, 3.0, 4.1], "optB88-vdW": [0.7, 2.5, 3.7], "RPBE": [-4.3, -1.7, 0.2], "range": [5.7, 4.7, 3.9], "range_without_RPBE": [0.7, 0.5, 0.4]}}, "backward": {"rev-vdW-DF2_zero_point_change_to_the_top_eV": -0.03, "rev-vdW-DF2_prefactor_over_the_top_at_300_°C_per_s": "5.3e+13", "log10_rate_constant_per_s": {"rev-vdW-DF2": [8.6, 9.6, 10.3], "r²SCAN+rVV10": [7.7, 8.8, 9.6], "optB88-vdW": [9.2, 10.1, 10.7], "RPBE": [9.9, 10.7, 11.2], "range": [2.2, 1.9, 1.6], "range_without_RPBE": [1.5, 1.3, 1.1]}}, "from_the_gas": {"about": "Of an ideal gas that is trapped at every collision, and then either leaves or takes this step, on 15 sites a nm². It assumes a free way to where the path begins, which may be a ready hole in the layer, so the real chance may be orders of magnitude lower.", "collisions_per_site_and_s_at_10_Pa": [20000.0, 18000.0, 17000.0], "log10_chance_per_collision_if_the_way_in_is_free": {"rev-vdW-DF2": [-10.2, -8.7, -7.6], "r²SCAN+rVV10": [-9.8, -8.3, -7.3], "optB88-vdW": [-10.1, -8.7, -7.6], "RPBE": [-19.0, -16.0, -13.8], "range": [9.2, 7.7, 6.5], "range_without_RPBE": [0.4, 0.4, 0.3]}}}, "in_rev-vdW-DF2": {"apart": {"CH4*": "it lies clear of the slab", "CH3*": "C to 2 Ru; H to 1 Ru", "H*": "H to 3 Ru"}, "along_the_path": {"before": {"eV_against_the_top_on_the_structures_mesh": -0.88, "parting_C1–H3_Å": 1.1, "bonded": "it lies clear of the slab"}, "top": {"eV_against_the_top_on_the_structures_mesh": 0.0, "parting_C1–H3_Å": 1.55, "bonded": "C to 1 Ru; H to 1 Ru"}, "after": {"eV_against_the_top_on_the_structures_mesh": -0.34, "parting_C1–H3_Å": 2.37, "bonded": "C to 1 Ru; H to 2 Ru"}}, "at_the_top": {"bonds_to_the_slab_Å": {"C1–Ru(s)": [2.29], "H3–Ru(s)": [1.7]}, "own_bonds_Å": {"C1–H2": 1.1, "C1–H4": 1.1, "C1–H5": 1.1}, "bader_charge_e": -0.2, "bader_charges_e": {"C1": -0.21, "H2": 0.02, "H3": -0.04, "H4": 0.02, "H5": 0.01}, "work_function_eV": {"the_layer_alone": 4.05, "with_it": 4.1}, "wavenumbers_cm-1": "948i 111 139 203 383 396 753 824 1163 1370 1404 1719 2924 3012 3035", "to_the_nearest_spectators_Å": ["H4–H(l) 2.18", "H5–H(l) 2.24", "H3–H(l) 2.39"], "structure_Å": "C1 0.00 0.00 1.77; H2 -0.87 0.52 1.34; H3 0.82 -1.06 0.99; H4 -0.36 -0.91 2.27; H5 0.51 0.62 2.52; Ru(s) 1.44 0.18 0.00; H(l) -1.93 -2.32 1.74; H(l) 2.63 0.64 1.81; H(l) 2.34 -2.75 1.76"}}, "notes": ["In RPBE the reactant lies above the free molecule at this structure, so barriers and rates from that state mean little there."], "run_times": ["a search for a fragment's layers with the learned potential PET-MAD (176 atoms): 7,684 s on 16 vCPUs (AMD EPYC).", "anneals by molecular dynamics, and relaxations with a learned potential, and not DFT (120 atoms): 113 s on one shared H100.", "relaxations with a learned potential, and not DFT (120 atoms): 3 s on one shared H100.", "rev-vdW-DF2 relaxation of a slab in our DFT code, 4 runs (120 atoms): 121 to 242 s each on 16 vCPUs (AMD EPYC).", "rev-vdW-DF2 single point on a slab in our DFT code, with a search for lower electronic states, 3 runs (120 to 125 atoms): 66 to 597 s each on 16 vCPUs (AMD EPYC).", "a search for a fragment's poses with the learned potential PET-MAD (85 atoms): 145 s on 16 vCPUs (AMD EPYC).", "a search for a step's saddles with the learned potential PET-MAD, 2 runs (85 to 125 atoms): 875 to 1,500 s each on 16 vCPUs (AMD EPYC).", "a search for a fragment's poses among spectators with the learned potential PET-MAD (125 atoms): 608 s on 16 vCPUs (AMD EPYC).", "rev-vdW-DF2 search for a saddle and its ends in our DFT code, with the learned potential PET-MAD choosing the steps (125 atoms): 1,581 s on 16 vCPUs (AMD EPYC).", "r²SCAN+rVV10 single point on a slab in our DFT code, with a search for lower electronic states, 2 runs (120 to 125 atoms): 267 to 344 s each on 16 vCPUs (AMD EPYC).", "optB88-vdW single point on a slab in our DFT code, with a search for lower electronic states, 2 runs (120 to 125 atoms): 69 to 85 s each on 16 vCPUs (AMD EPYC).", "RPBE single point on a slab in our DFT code, with a search for lower electronic states, 2 runs (120 to 125 atoms): 56 to 81 s each on 16 vCPUs (AMD EPYC, Intel Xeon).", "rev-vdW-DF2 force constants of an adsorbate by finite differences in our DFT code (125 atoms): 2,610 s on 16 vCPUs (Intel Xeon)."]}